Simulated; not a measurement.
{"formula": "C14H15Cl2NS", "space_group": "P-1", "property": "band gap", "method": {"name": "HSE06, without phonons or spin–orbit coupling, but for the values that name the coupling", "program": "dft", "known_error": "In our tests on crystals of molecules or rare-gas atoms, HSE06's gap was 2 to 4.6 eV narrower than our G₀W₀'s and 3.8 narrower than one measured band gap, though 0.3 above one edge of absorption."}, "notes": ["HSE06's band edges were sought on its k-mesh, at points where the ground state's bands lie at or near their edges, and where its own levels pointed to a narrower gap. So a place that symmetry doesn't fix is usually taken from those bands, and is only rough.", "Coordinates of k are in the reciprocal axes of the conventional cell."], "values": {"band_gap_eV": 4.39, "gap_type": "indirect", "valence_top_at": "zone-boundary point k = (0, 0, 0.5)", "conduction_bottom_at": "zone-boundary point k = (0.5, 0.5, 0.5)", "least_direct_gap_eV": 4.48, "least_direct_gap_at": "near k = (0.35, 0.43, 0.52)", "band_gap_with_spin_orbit_eV": 4.39}, "structure": {"cell": {"a": 7.103, "b": 9.616, "c": 10.624, "alpha": 80.91, "beta": 77.07, "gamma": 74.45}, "sites": [["C", "2i", 0.0241, 0.0515, 0.2824], ["C", "2i", 0.0428, 0.8359, 0.6376], ["C", "2i", 0.0881, 0.1812, 0.4362], ["C", "2i", 0.132, 0.5069, 0.681], ["C", "2i", 0.2139, 0.9605, 0.2733], ["C", "2i", 0.201, 0.3498, 0.7356], ["C", "2i", 0.2237, 0.6091, 0.85], ["C", "2i", 0.241, 0.3434, 0.8687], ["C", "2i", 0.2476, 0.7376, 0.6244], ["C", "2i", 0.2515, 0.461, 0.9224], ["C", "2i", 0.2795, 0.093, 0.4268], ["C", "2i", 0.2995, 0.4257, 0.048], ["C", "2i", 0.3281, 0.2805, 0.0874], ["C", "2i", 0.3423, 0.9833, 0.3449], ["H", "2i", -0.0215, 0.5539, 0.7249], ["H", "2i", 0.0362, 0.2649, 0.5021], ["H", "2i", 0.0735, 0.6768, 0.8776], ["H", "2i", 0.0851, 0.2947, 0.7352], ["H", "2i", 0.1467, 0.5148, 0.576], ["H", "2i", 0.2598, 0.8725, 0.2124], ["H", "2i", 0.2996, 0.7084, 0.525], ["H", "2i", 0.3117, 0.5034, 0.1077], ["H", "2i", 0.3306, 0.6645, 0.8658], ["H", "2i", 0.3365, 0.298, 0.671], ["H", "2i", 0.3527, 0.7876, 0.6501], ["H", "2i", 0.362, 0.2235, 0.1788], ["H", "2i", 0.3784, 0.1103, 0.4838], ["H", "2i", 0.4119, 0.5368, 0.6836], ["H", "2i", 0.4919, 0.9147, 0.3356], ["N", "2i", 0.2601, 0.5952, 0.7082], ["S", "2i", 0.2953, 0.1873, 0.9719], ["Cl", "2i", 0.1317, 0.9805, 0.8094], ["Cl", "2i", 0.3079, 0.5603, 0.3427]], "relaxed_in": "r²SCAN+rVV10", "starting_structure": "a measured one from the Crystallography Open Database"}, "ground_state": {"method": "r²SCAN+rVV10", "program": "dft", "energy_above_hull_meV_per_atom": 169, "band_gap_eV": 3.58, "magnetic_order": "none"}, "notes_on_the_results": {"notes": ["Spin–orbit coupling doesn't change the gap in r²SCAN on this structure, and so is taken not to change HSE06's.", "The remaining notes are on the crystal's structure and ground state.", "Its volume ends 6% smaller than in the measured structure from which it began. The calculation leaves out thermal and zero-point expansion."]}, "run_times": {"this_property": ["HSE06 single point with band energies (66 atoms, 12 k-points, bands at 7 k-points): 42 s on 32 vCPUs (Intel Xeon).", "r²SCAN single point, 2 runs (66 atoms): 9 s (18 k-points) and 28 s (72 k-points) on 16 vCPUs (Intel Xeon).", "r²SCAN single point with band energies, 3 runs (66 atoms, 18 k-points): from 19 s (bands at 15 k-points) to 33 s (bands at 44 k-points) on 16 vCPUs (Intel Xeon), summing to 85 s.", "r²SCAN+SOC single point with band energies (66 atoms, 18 k-points, with a search for the band edges over many further k-points): 23 s on 16 vCPUs (AMD EPYC).", "Together these used 61 vCPU-minutes.", "Of these, the runs added for a study of the band edges with spin–orbit coupling (methods run: r²SCAN, r²SCAN+SOC) used 39 vCPU-minutes.", "A calculation may also rest on runs that weren't added for it."]}}